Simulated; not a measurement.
{"formula": "ThSiSe", "space_group": "I4/mmm", "property": "Seebeck coefficient against doping and temperature", "of": {"carriers": "electrons"}, "method": {"name": "Boltzmann equation at a constant relaxation time, on r²SCAN's bands with spin–orbit coupling", "program": "The DFT code and BoltzTraP2 26.3.1", "known_error": "In our tests on six undoped semimetals at 300 K, it had the wrong sign in four, and missed the measured coefficients by 9 to 177 μV/K. In later tests with the DFT code on ScAs and WSi₂, whose bands overlap by over 1 eV, it had the right signs, and missed their small coefficients by up to 7 μV/K. Our only test on a doped crystal whose bands overlap by over 0.1 eV in r²SCAN was Cu₃SbSe₄, which is really a semiconductor, and there it missed measured coefficients by up to 340 μV/K."}, "notes": ["BoltzTraP2 interpolated the bands from 662 k-points that symmetry leaves distinct, and misses further points near the edges by about 8 meV.", "Each mass is that of one parabolic band with as many electrons and the same conductivity or Seebeck coefficient. Those are of the electrons alone, and count the undoped crystal's own among them.", "While one sign of carrier conducts, the coefficient depends on how the relaxation time changes with energy, and not on its length. The second set of values has scattering in proportion to the density of states, which in doped crystals missed measurements by more, nearly always falling short, and sometimes had the wrong sign. Among undoped semimetals it had the measured sign in CoSi, NbP, NbAs, TaAs and ScAs, but on r²SCAN's bands not in Fe₂VAl.", "Doping only moves the Fermi level in the static crystal's bands, which is crude at 10²¹ per cm³. Phonon drag and polarons are left out, and whether the crystal can be so doped or so heated isn't calculated.", "The remaining notes are on the crystal's structure and ground state.", "A real form can lie above another if it is made at high pressure or temperature. DFT can also misrank two forms, as r²SCAN puts rutile above anatase, and hcp Co above bcc."], "caution": "Some of these results are doubtful; see the notes after them.", "structure": {"cell": {"a": 4.002, "c": 17.745}, "sites": [["Th", "4e", 0, 0, 0.1302], ["Si", "4c", 0, 0.5, 0], ["Se", "4e", 0, 0, 0.3113]], "relaxed_in": "r²SCAN", "starting_structure": "a calculated one from the Materials Project"}, "values": {"net_doping_per_cm3": [1e+18, 1e+19, 1e+20, 1e+21], "seebeck_coefficient_microvolt_per_K": {"300 K": [28, 28, 25, -58], "600 K": [32, 31, 23, -57], "900 K": [24, 23, 17, -42]}, "seebeck_coefficient_with_scattering_by_density_of_states_microvolt_per_K": {"300 K": [23, 22, 20, -20], "600 K": [28, 28, 24, -27], "900 K": [26, 25, 22, -18]}, "seebeck_coefficient_by_axis_microvolt_per_K": {"a": {"300 K": [29, 29, 26, -59], "600 K": [33, 32, 24, -58], "900 K": [24, 24, 17, -42]}, "c": {"300 K": [-20, -20, -19, -31], "600 K": [-26, -26, -30, -39], "900 K": [-13, -13, -19, -38]}}, "conductivity_over_relaxation_time_1e18_per_ohm_m_s": {"300 K": [150, 150, 140, 190], "600 K": [170, 170, 170, 210], "900 K": [200, 200, 200, 230]}, "conductivity_over_relaxation_time_by_axis_1e18_per_ohm_m_s": {"a": {"300 K": [220, 220, 210, 280], "600 K": [250, 250, 250, 300], "900 K": [300, 300, 300, 330]}, "c": {"300 K": [9.9, 10, 10, 16], "600 K": [11, 11, 11, 16], "900 K": [12, 12, 12, 15]}}, "undoped_seebeck_coefficient_microvolt_per_K": {"300 K": 28, "600 K": 32, "900 K": 24}, "undoped_seebeck_coefficient_with_scattering_by_density_of_states_microvolt_per_K": {"300 K": 23, "600 K": 28, "900 K": 26}, "undoped_seebeck_coefficient_by_axis_microvolt_per_K": {"a": {"300 K": 29, "600 K": 33, "900 K": 25}, "c": {"300 K": -20, "600 K": -26, "900 K": -13}}, "undoped_conductivity_over_relaxation_time_1e18_per_ohm_m_s": {"300 K": 150, "600 K": 170, "900 K": 200}, "undoped_conductivity_over_relaxation_time_by_axis_1e18_per_ohm_m_s": {"a": {"300 K": 220, "600 K": 250, "900 K": 300}, "c": {"300 K": 9.9, "600 K": 11, "900 K": 12}}, "undoped_carriers_of_each_sign_per_cm3": {"300 K": 2.2e+20, "600 K": 3e+20, "900 K": 4.2e+20}, "fermi_level_above_the_conduction_band_bottom_eV": {"300 K": [0.22, 0.22, 0.23, 0.37], "600 K": [0.22, 0.22, 0.23, 0.36], "900 K": [0.22, 0.22, 0.23, 0.35]}, "conductivity_mass_in_electron_masses": {"300 K": [0.13, 0.13, 0.13, 0.15], "600 K": [0.14, 0.14, 0.14, 0.15], "900 K": [0.15, 0.15, 0.16, 0.17]}, "seebeck_mass_in_electron_masses": {"300 K": [1.2, 1.2, 1.2, 2.2], "600 K": [1.4, 1.4, 1.4, 1.6], "900 K": [1.4, 1.4, 1.4, 1.3]}, "highest_power_factor_over_relaxation_time_1e10_W_per_m_K2_s": {"300 K": 66, "600 K": 68, "900 K": 39}, "doping_at_that_power_factor_per_cm3": {"300 K": 1e+21, "600 K": 1e+21, "900 K": 1e+21}, "seebeck_coefficient_at_that_power_factor_microvolt_per_K": {"300 K": -58, "600 K": -57, "900 K": -42}, "overlap_of_these_bands_eV": 0.33}, "ground_state": {"method": "r²SCAN", "program": "dft", "energy_above_hull_meV_per_atom": 18, "magnetic_order": "none"}, "notes_on_the_results": {"notes": ["The undoped crystal's own electrons and holes change the coefficient by 10 μV/K or more up to 10²⁰ per cm³ at 300 K, up to 10²¹ at 600 K and up to 10²¹ at 900 K, and the second set's often at heavier doping and lower temperature too. Those values, of which some even have their sign reversed, hang on the overlap, and on giving electrons and holes the same relaxation time. r²SCAN can close a real gap. HSE06 gives these bands no gap.", "The bands have an overlap of 0.33 eV, against an overlap of 0.31 eV without spin–orbit coupling. A narrow gap or an overlap can change much with the method, and these results with it. r²SCAN puts empty f bands too low and filled ones too high, so these results would be unreliable if the narrow f bands of Th lay near a band edge, which this calculation doesn't tell.", "Within 0.3 eV of their bottom, the conduction bands have minima at the zone-boundary point k = (0, 0, 1) (one valley) and at a point near k = (0.48, 0.05, 0.7) (8 valleys, 0.13 eV higher). Here k is in the reciprocal axes of the conventional cell. Valleys with a barrier of under 15 meV between them count as one.", "If the real crystal has a gap, even HSE06 may leave it too narrow or closed, since the structure was relaxed without one, which can move the bonds that set it.", "The undoped values hang on the overlap, and the coefficient above all on the assumption that electrons and holes have the same relaxation time.", "The values without an axis are for grains of all orientations side by side. It can conduct under 5% as well along c as it does at best, so the coefficient there is of little use, and a few carriers of the other sign can set it.", "The highest power factor is sought among the dopings of 10¹⁷ to 10²¹ per cm³ that give the coefficient the carriers' own sign, and leave the Fermi level within 0.5 eV of the overlap. At 300, 600 and 900 K it is still rising at one of those limits. At 300, 600 and 900 K its coefficient is under 100 μV/K in size, so the carriers' own conduction of heat would leave a poor thermoelectric.", "The remaining notes are on the crystal's structure and ground state.", "The crystal lies 18 meV per atom above another structure of this formula, one from our own calculations in space group Imm2."]}, "run_times": {"this_property": ["r²SCAN+SOC single point with band energies, 4 runs (6 atoms, 400 k-points): from 12 s (bands at 30 k-points) to 28 s (bands at 259 k-points) on 16 vCPUs (AMD EPYC), summing to 84 s.", "BoltzTraP2, band interpolation and Boltzmann transport (6 atoms, 6 bands, 662 irreducible k-points): 19 s on 4 vCPUs (Intel Xeon).", "BoltzTraP2, band interpolation and search for valleys (6 atoms, 6 bands, 662 irreducible k-points): 13 s on 4 vCPUs (Intel Xeon).", "Together these used 25 vCPU-minutes."]}}